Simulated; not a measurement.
{"formula": "C5H3CuN5O2", "space_group": "C2/c", "property": "band gap and magnetic moments under pressure", "method": {"name": "r²SCAN+rVV10, from cells of slightly less and more volume with the shape and atoms relaxed, at 0 K", "program": "dft", "known_error": "In our tests of r²SCAN on nine mostly stiff crystals without moments, the gap's dE/d ln V was on average 1.0 eV from the measured one and its dE/dP 7 meV per GPa, though a soft crystal's error per GPa can be many times that, and those tests say nothing of a magnet's slopes."}, "notes": ["Its molecules, chains or layers are only weakly bound to one another, so the modulus, and any slope per GPa, is rough.", "The remaining notes are on the crystal's structure and ground state.", "r²SCAN makes azides too stable beside N₂. So an azide can seem stable though the real one would release energy by giving off N₂.", "Without a U, the gap in r²SCAN+rVV10 of a compound with moments on an open d shell can be several times too narrow.", "r²SCAN+rVV10 can choose the wrong magnetic order, or give one to a crystal that really has none."], "caution": "Some of these results are doubtful; see the notes after them.", "structure": {"cell": {"a": 9.862, "b": 11.284, "c": 12.748, "beta": 99.28}, "sites": [["Cu", "4e", 0, 0.1054, 0.25], ["Cu", "4e", 0, 0.8224, 0.25], ["C", "8f", 0.0441, 0.2877, 0.0858], ["C", "8f", 0.1237, 0.3661, 0.0384], ["C", "8f", 0.2113, 0.3156, 0.683], ["C", "8f", 0.2293, 0.2453, 0.2135], ["C", "8f", 0.2609, 0.3773, 0.0825], ["O", "8f", 0.0863, 0.2953, 0.6503], ["O", "8f", 0.2083, 0.1232, 0.3601], ["N", "8f", 0.0599, 0.0232, 0.6579], ["N", "8f", 0.0978, 0.2283, 0.1738], ["N", "8f", 0.1796, 0.0283, 0.6495], ["N", "8f", 0.1869, 0.1844, 0.8306], ["N", "8f", 0.2059, 0.4631, 0.3579], ["H", "8f", 0.0628, 0.2712, 0.4459], ["H", "8f", 0.0809, 0.4141, 0.9675], ["H", "8f", 0.1687, 0.0647, 0.9498]], "relaxed_in": "r²SCAN+rVV10", "starting_structure": "a measured one from the Crystallography Open Database"}, "values": {"gap_slope_with_pressure_meV_per_GPa": -14.4, "gap_slope_with_log_volume_eV": 0.18, "least_direct_gap_slope_with_log_volume_eV": 0.18, "log_moment_slope_with_log_volume": 0.05, "hydrostatic_bulk_modulus_GPa": 12.6}, "ground_state": {"method": "r²SCAN+rVV10", "program": "dft", "energy_above_hull_meV_per_atom": 315, "band_gap_eV": 0.85, "magnetic_order": "antiferromagnetic"}, "notes_on_the_results": {"notes": ["With 2% less and more volume (steps of 0.02 in ln V), and the shape and atoms relaxed, in the same magnetic order, the pressure changes by +0.27 and −0.23 GPa, which is a bulk modulus of 12.6 GPa. Each 1% of volume changes a by 0.03%, b by 0.16% and c by 0.93%, and the angles too.", "The r²SCAN+rVV10 gap changes by −5 meV when squeezed and by +3 meV when stretched, so dE/d ln V is 0.18 eV and dE/dP is −14.4 meV per GPa.", "The gap stays direct, so the least direct gap has nearly the same slope.", "The integral of the spin density's size, which is 0.07 μB per atom, changes by −0.09% when squeezed and by +0.10% when stretched, so d ln m/d ln V is 0.05.", "Its elastic constants didn't settle whether the structure is mechanically stable, and these results are for it with its symmetry kept.", "A slope of under 1 eV in the volume is within the method's error, so even its sign is unsure.", "The remaining notes are on the crystal's structure and ground state.", "Its volume ends 6% smaller than in the measured structure from which it began. The calculation leaves out thermal and zero-point expansion."]}, "run_times": {"this_property": ["r²SCAN+rVV10 relaxation in a fixed cell, 9 runs (128 atoms, 36 k-points, spin-polarised): from 96 s (1 step) to 5.1 min (9 steps) on 16 vCPUs, summing to 29 min.", "r²SCAN+rVV10 single point with band energies, 3 runs (128 atoms, 36 k-points, spin-polarised): from 1.9 min (bands at 33 k-points) to 2.5 min (bands at 32 k-points) on 16 vCPUs, summing to 6.5 min.", "Together these used 9.5 vCPU-hours."]}}